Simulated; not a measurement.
{"material": "amorphous Ge₃₀Sb₁₀Se₆₀", "family": "selector and phase-change alloys", "design": {"base": "Se", "second": "Sb", "second_percent": 10, "third": "Ge", "third_percent": 30, "fourth": null, "fourth_percent": 0}, "nominal_atomic_percent": {"Ge": 30.0, "Sb": 10.0, "Se": 60.0}, "method": "One cell of this glass, which learned potentials quenched from the melt and DFT then relaxed. One cell's values scatter about the glass's. The melts were cooled under a load, which was chosen to bring six trial glasses near their measured densities. So fast a quench leaves more disorder than a real glass has, and the composition may really crystallise or unmix. VASP then calculated the cells in r²SCAN+rVV10 at one k-point, without spin. A cell counts as relaxed if no force is over 0.15 eV/Å. A learned potential proposes how the ions follow a strain or a field, and directions in which it slides are pinned. That can leave one cell's modulus a fifth too high. The moduli are Voigt's averages, an upper bound. Neighbours are counted within 0.4 Å of the sum of their covalent radii but not across four-membered rings, and their means are over the atoms. The mean bond length averages each kind of bond's median. The formation energy is from the elements' crystals and molecules, whose runs had their own cutoff and k-meshes, with no correction. The electrons' responses are plain r²SCAN's. The spectrum is of independent electrons on a finer mesh, with the empty bands raised by HSE06's shift. Tauc's line is fitted where α is 100,000 to 400,000 per cm. The index is at 1550 nm, from that spectrum alone. The index leaves out the defects' absorption, below the Tauc gap or under 0.25 eV in r²SCAN. A nearly gapless cell's index can be a fifth from the others'.", "check_against_measurements": {"summary": "Against measurements on chalcogenide films and glasses, this method's mean error, and its root-mean-square error in a change, were: density 3% low and 4% (32 cases, and 1 with no value); Young's modulus 14% low and 20% (32 cases); index 7% high and 11% (18 cases); dielectric constant κ 4% high and 24% (8 cases, and 2 with no value); Tauc gap 22% low and 29% (27 cases). Over amorphous materials of all sorts, they were 1% high and 2% for 50 bond lengths, and 1% high and 13% for 53 coordination numbers. Between like materials the Tauc gap did no better than predicting no change. There were too few cases to judge dielectric constant κ. No formation energy or thermal conductivity was compared.", "properties": {"density": {"bar": "met", "least_change_taken_as_resolved": "10%"}, "Young's modulus": {"bar": "missed, with an error in a change of 20%, against a bar of 13% and 44% for predicting no change", "least_change_taken_as_resolved": "22%"}, "refractive index": {"bar": "missed, with an error in a change of 11%, against a bar of 3.5% and 22% for predicting no change", "least_change_taken_as_resolved": "13%"}, "mean bond length": {"bar": "missed, with an error in a change of 2.7% among films, against a bar of 2% and 22% for predicting no change", "least_change_taken_as_resolved": "4%"}, "mean coordination number": {"bar": "missed, with an error in a change of 13% (15% among films), against a bar of 10% and 69% for predicting no change", "least_change_taken_as_resolved": "17%"}}, "failed": {"Tauc gap, between like materials": "an error in a change of 29%, against a bar of 9% and 24% for predicting no change"}}, "atoms_in_the_cell": {"Ge": 30, "Sb": 10, "Se": 60}, "density_g_per_cm3": 4.752, "youngs_modulus_gpa": 20.735, "mean_coordination": 2.74, "mean_bond_length_angstrom": 2.475, "formation_energy_ev_per_atom": -0.182, "bulk_modulus_gpa": 17.753, "shear_modulus_gpa": 7.942, "failures": [], "structure_from_the_learned_potential": {"cubic_cell_side_angstrom": 14.126, "positions_angstrom": {"Ge": [[14.051, 8.493, 9.634], [12.8, 9.948, 1.906], [11.418, 6.437, 8.193], [3.451, 2.427, 3.255], [8.785, 11.76, 7.581], [1.369, 10.513, 7.056], [3.145, 3.645, 6.516], [4.557, 13.342, 12.504], [13.393, 4.28, 5.658], [13.218, 13.896, 13.178], [10.196, 12.66, 11.065], [6.531, 11.234, 13.609], [12.062, 6.04, 11.749], [8.946, 1.374, 8.766], [0.671, 11.966, 4.111], [1.705, 6.953, 6.222], [9.635, 2.763, 2.232], [3.328, 7.341, 8.422], [1.704, 1.42, 10.946], [2.683, 8.721, 11.619], [10.606, 3.309, 13.367], [8.542, 8.267, 6.671], [8.557, 4.445, 10.566], [1.975, 5.559, 3.04], [6.239, 0.685, 6.973], [10.311, 2.345, 5.486], [9.035, 10.277, 3.674], [3.42, 13.442, 5.7], [6.837, 7.6, 3.389], [10.0, 12.236, 0.342]], "Sb": [[5.893, 6.927, 10.909], [11.82, 10.819, 6.661], [5.407, 2.35, 10.917], [6.432, 0.909, 2.959], [1.081, 12.991, 0.604], [3.542, 9.509, 4.864], [10.728, 5.941, 3.118], [12.369, 1.493, 10.185], [0.361, 7.628, 13.838], [4.812, 8.304, 0.606]], "Se": [[12.714, 2.224, 4.802], [4.263, 11.676, 0.095], [0.837, 10.656, 9.494], [9.267, 7.317, 8.738], [4.074, 0.69, 7.791], [10.996, 11.456, 2.432], [1.919, 2.153, 4.993], [10.182, 10.764, 12.665], [9.833, 5.665, 12.598], [11.072, 0.792, 7.951], [8.929, 8.044, 2.296], [5.711, 6.196, 1.864], [3.514, 5.733, 4.88], [2.801, 11.41, 3.248], [9.764, 0.798, 3.483], [2.5, 3.811, 1.562], [7.143, 10.125, 7.131], [0.634, 12.835, 6.324], [13.919, 13.679, 2.748], [7.064, 6.72, 5.614], [6.5, 12.317, 11.517], [10.416, 10.888, 9.094], [0.067, 1.933, 12.675], [10.496, 8.835, 5.331], [5.005, 1.377, 13.31], [4.421, 9.111, 9.814], [2.634, 13.328, 11.078], [3.927, 0.395, 2.232], [11.003, 0.253, 14.022], [6.546, 4.421, 12.098], [5.572, 3.093, 4.143], [5.803, 9.772, 3.422], [8.413, 2.689, 0.253], [1.966, 7.622, 1.861], [3.864, 11.135, 6.94], [6.387, 13.39, 5.069], [7.764, 12.456, 1.149], [7.49, 13.484, 8.691], [3.923, 6.729, 12.717], [12.368, 8.412, 11.341], [0.927, 4.729, 7.38], [1.566, 6.852, 10.232], [12.724, 13.018, 10.942], [11.179, 5.126, 6.269], [8.777, 4.351, 3.782], [11.65, 3.896, 1.544], [8.94, 1.964, 11.039], [7.069, 8.958, 13.493], [12.141, 7.876, 0.987], [0.471, 1.322, 8.892], [7.544, 2.675, 7.307], [4.928, 5.61, 8.909], [13.655, 9.821, 4.155], [9.982, 12.468, 5.663], [13.079, 8.039, 7.514], [0.055, 10.643, 0.113], [13.9, 5.877, 3.948], [13.764, 5.195, 13.172], [2.996, 3.37, 10.731], [12.238, 4.813, 9.73]]}}, "structure_relaxed_by_dft": {"cubic_cell_side_angstrom": 14.166, "positions_angstrom": {"Ge": [[14.017, 8.375, 9.556], [13.324, 9.721, 1.967], [11.142, 6.266, 8.905], [3.623, 2.483, 3.055], [8.878, 11.904, 7.727], [1.44, 10.57, 7.024], [2.804, 3.772, 6.292], [4.748, 13.439, 12.541], [12.673, 4.69, 5.721], [13.345, 13.842, 13.208], [10.173, 12.643, 11.299], [6.679, 11.233, 13.665], [12.486, 5.812, 11.856], [9.081, 1.497, 8.803], [0.415, 12.046, 4.31], [1.586, 7.03, 6.032], [9.957, 2.596, 2.245], [3.137, 7.168, 8.24], [1.843, 1.389, 11.036], [2.719, 8.644, 11.515], [10.866, 3.108, 13.38], [8.102, 8.487, 6.828], [8.976, 4.489, 10.592], [1.482, 5.118, 2.894], [6.324, 0.808, 6.945], [10.296, 2.19, 5.387], [9.103, 10.51, 3.876], [3.362, 13.637, 5.595], [6.761, 7.937, 3.334], [10.222, 12.044, 0.558]], "Sb": [[5.978, 7.113, 10.392], [11.833, 10.511, 7.1], [5.622, 2.409, 10.903], [6.65, 1.071, 2.98], [1.065, 12.777, 0.616], [3.641, 9.629, 4.859], [10.945, 5.868, 2.384], [12.463, 1.534, 10.393], [0.574, 7.579, 13.881], [4.653, 8.277, 0.46]], "Se": [[12.696, 2.537, 4.838], [4.428, 11.82, 0.106], [0.715, 10.573, 9.44], [8.301, 7.464, 8.924], [4.124, 0.811, 7.658], [11.23, 11.217, 2.554], [1.889, 2.156, 4.628], [10.226, 10.683, 12.835], [10.213, 5.528, 12.692], [11.252, 1.033, 8.07], [8.89, 8.409, 2.475], [5.677, 6.377, 1.923], [3.292, 5.715, 4.701], [2.418, 11.287, 3.257], [10.041, 0.575, 3.387], [3.023, 3.914, 1.32], [7.06, 10.618, 6.945], [0.819, 13.043, 6.448], [13.84, 13.611, 2.697], [6.66, 7.063, 5.562], [6.672, 12.361, 11.571], [9.888, 10.79, 9.529], [0.266, 1.84, 12.81], [10.232, 8.813, 5.665], [5.222, 1.446, 13.303], [4.283, 9.031, 9.385], [2.817, 13.354, 11.126], [4.237, 0.353, 2.238], [11.15, 0.079, 14.14], [6.758, 4.614, 11.813], [5.648, 3.192, 4.15], [5.692, 10.099, 3.302], [8.649, 2.779, 0.319], [1.832, 7.488, 1.953], [3.923, 11.34, 6.855], [6.709, 13.603, 5.076], [7.933, 12.433, 1.189], [7.574, 13.713, 8.724], [3.875, 6.705, 12.665], [12.521, 8.217, 11.406], [0.567, 4.885, 7.044], [1.561, 6.78, 10.169], [12.798, 12.969, 11.026], [10.62, 4.982, 6.896], [9.264, 4.17, 3.898], [12.072, 3.509, 1.478], [9.028, 1.97, 11.1], [6.976, 8.929, 13.433], [12.24, 7.886, 0.672], [0.529, 1.353, 9.046], [7.572, 2.81, 7.438], [4.815, 5.516, 8.682], [13.268, 10.105, 4.857], [10.362, 12.548, 6.032], [12.909, 7.746, 7.6], [13.976, 10.696, 13.936], [12.767, 6.475, 4.105], [14.15, 5.091, 13.381], [3.144, 3.334, 10.76], [12.809, 4.565, 9.912]]}}, "run_times": ["melt and quench on a learned NEP in LAMMPS, and an anneal on PET-MAD-S 1.6, 6 runs (100 atoms): 784 to 917 s each on 4 vCPUs (AMD EPYC, Intel Xeon).", "r²SCAN+rVV10 relaxation in VASP, 6 runs (100 atoms): 1,057 to 1,632 s each on 16 vCPUs (AMD EPYC).", "r²SCAN response to a field in VASP, 4 runs (100 atoms): 1,348 to 2,447 s each on 16 vCPUs (AMD EPYC, Intel Xeon).", "r²SCAN+rVV10 force constants in VASP, 3 runs (100 atoms): 590 to 809 s each on 16 vCPUs (AMD EPYC, Intel Xeon).", "r²SCAN+rVV10 elastic constants in VASP, 6 runs (100 atoms): 814 to 1,536 s each on 16 vCPUs (AMD EPYC, Intel Xeon).", "HSE06 levels in VASP, 4 runs (100 atoms): 140 to 234 s each on 16 vCPUs (AMD EPYC, Intel Xeon).", "r²SCAN optical spectrum in VASP, 4 runs (100 atoms): 343 to 586 s each on 16 vCPUs (AMD EPYC, Intel Xeon).", "r²SCAN+rVV10 force constants in VASP, with no result: 280 s on 16 vCPUs (Intel Xeon)."]}